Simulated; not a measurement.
{"formula": "C9H8BrNO2", "space_group": "P-1", "property": "band gap under pressure", "method": {"name": "r²SCAN+rVV10, from cells of slightly less and more volume with the shape and atoms relaxed, at 0 K", "program": "dft", "known_error": "In our tests of r²SCAN on nine mostly stiff crystals without moments, the gap's dE/d ln V was on average 1.0 eV from the measured one and its dE/dP 7 meV per GPa, though a soft crystal's error per GPa can be many times that."}, "notes": ["Its molecules, chains or layers are only weakly bound to one another, so the modulus, and any slope per GPa, is rough."], "caution": "The crystal's structure or ground state is in some doubt; see the notes after the results.", "values": {"gap_slope_with_pressure_meV_per_GPa": -148, "gap_slope_with_log_volume_eV": 1.91, "least_direct_gap_slope_with_log_volume_eV": 2.01, "hydrostatic_bulk_modulus_GPa": 12.9}, "structure": {"cell": {"a": 6.844, "b": 6.886, "c": 9.593, "alpha": 102.87, "beta": 95.34, "gamma": 104.39}, "sites": [["C", "2i", 0.0033, 0.2759, 0.0615], ["C", "2i", 0.0317, 0.6863, 0.6839], ["C", "2i", 0.0944, 0.8651, 0.2844], ["C", "2i", 0.0889, 0.3236, 0.2083], ["C", "2i", 0.105, 0.2293, 0.8123], ["C", "2i", 0.1441, 0.2882, 0.9584], ["C", "2i", 0.211, 0.7762, 0.9731], ["C", "2i", 0.2428, 0.7404, 0.7221], ["C", "2i", 0.3325, 0.7842, 0.866], ["H", "2i", 0.0383, 0.3466, 0.428], ["H", "2i", 0.0754, 0.9376, 0.3931], ["H", "2i", 0.1771, 0.7501, 0.2924], ["H", "2i", 0.1898, 0.9837, 0.2426], ["H", "2i", 0.2539, 0.3703, 0.2383], ["H", "2i", 0.285, 0.803, 0.0828], ["H", "2i", 0.3037, 0.3554, 1.0058], ["H", "2i", 0.4969, 0.8223, 0.8941], ["O", "2i", 0.2546, 0.2346, 0.6069], ["O", "2i", 0.4575, 0.3327, 0.8114], ["N", "2i", 0.2842, 0.268, 0.7399], ["Br", "2i", 0.4124, 0.7486, 0.5779]], "relaxed_in": "r²SCAN+rVV10", "starting_structure": "a measured one from the Crystallography Open Database"}, "ground_state": {"method": "r²SCAN+rVV10", "program": "dft", "energy_above_hull_meV_per_atom": 425, "band_gap_eV": 1.98, "magnetic_order": "none"}, "notes_on_the_results": {"notes": ["With 2% less and more volume (steps of 0.02 in ln V), and the shape and atoms relaxed, the pressure changes by +0.28 and −0.24 GPa, which is a bulk modulus of 12.9 GPa. Each 1% of volume changes a by 0.25%, b by 0.61% and c by 0.16%, and the angles too.", "The r²SCAN+rVV10 gap changes by −40 meV when squeezed and by +37 meV when stretched, so dE/d ln V is 1.91 eV and dE/dP is −148.1 meV per GPa.", "The least direct gap changes by −42 meV when squeezed and by +38 meV when stretched, so its dE/d ln V is 2.01 eV and its dE/dP is −155.8 meV per GPa.", "The remaining notes are on the crystal's structure and ground state.", "Its volume ends 9% smaller and its cell's b ends 7% shorter than in the measured structure from which it began. The calculation leaves out thermal and zero-point expansion.", "In our tests on crystals of molecules, so narrow a gap in r²SCAN+rVV10 was typically 25 to 40% narrower than HSE06's, which may itself be too narrow."]}, "run_times": {"this_property": ["r²SCAN+rVV10 relaxation in a fixed cell, 11 runs (42 atoms, 112 k-points): from 27 s (1 step) to 3.1 min (10 steps) on 16 vCPUs, summing to 12 min.", "r²SCAN+rVV10 single point with band energies, 3 runs (42 atoms, 24 k-points, bands at 76 k-points): 11 to 21 s each on 16 vCPUs, summing to 47 s.", "Together these used 3.3 vCPU-hours."]}}